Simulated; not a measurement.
{"material": "β-Al₀.₅In₀.₅GaO₃/β-In₀.₂₅Ga₁.₇₅O₃ on β-In₀.₂₅Ga₁.₇₅O₃(001)", "family": "junctions of β-Ga₂O₃'s alloys", "design": {"substrate": "beta-In0.25Ga1.75O3", "face": "001", "first": "beta-Al0.5In0.5GaO3", "second": "beta-In0.25Ga1.75O3"}, "junction": "β-Al₀.₅In₀.₅GaO₃/β-In₀.₂₅Ga₁.₇₅O₃ on β-In₀.₂₅Ga₁.₇₅O₃(001)", "structure": "β-gallia", "substrate": "β-In₀.₂₅Ga₁.₇₅O₃", "face": "(001)", "method": {"program": "dft", "version": "0.2.0 for most permittivities and relaxations of superlattices", "settings": "PAW at 520 eV. Each layer is relaxed in r²SCAN as a strained bulk crystal. Its band edges are those of a dielectric-dependent hybrid, which is PBE0 with its share of exact exchange set once to the inverse of the layer's electronic permittivity in r²SCAN. r²SCAN adds the shifts from a finer k-mesh and from spin–orbit coupling. The potentials at the atoms of an r²SCAN superlattice line up the two layers, whose middles are held while the interfaces relax, and the barriers are the mean of its two interfaces'."}, "check_against_measurements": {"summary": "The barrier for electrons was compared with 10 measured junctions of β-(Al,Ga)₂O₃ on β-Ga₂O₃ (Bhuiyan et al., 2020, 2021 and 2023; Wakabayashi et al., 2018), each a valence offset from photoemission plus measured gaps, with up to 52% Al, which was rounded to eighths. Its mean error was 0.07 eV in a value and 0.12 eV in a change between two junctions, but nine of the ten come from one laboratory and are uncertain by 0.15 to 0.2 eV, and four are on (100), which isn't offered here since its calculated value depends by up to 0.2 eV on where the alloy's cell is cut. The barrier for holes, on which the type of alignment rests, failed its check, and the face's effect, alloys with In or more Al, other substrates and the gaps are unchecked.", "properties": {"barrier for electrons": {"bar": "met", "least_change_taken_as_resolved": "0.2 eV"}}, "failed": {"barrier for holes": "an error in a change of 0.133 eV, against a bar of 0.06 and 0.125 for predicting no change"}}, "warnings": "An alloy is one small ordered cell, the interfaces are undoped, and the atoms don't vibrate. Whether a layer could be grown, or would relax its strain, separate or take another structure, is untested.", "definitions": "The barrier for electrons is the second layer's conduction edge less the first's, and that for holes is the first's valence edge less the second's. Of the four methods, the last is the result, and the only one that the check against measurements speaks of. The substrate only sets the lattice in the plane. Strain is positive under tension, against a lattice that in an alloy is interpolated linearly between calculated ones.", "barriers_from_the_first_layer_into_the_second_eV": {"r²SCAN": {"electrons": -0.157, "holes": 0.262}, "HSE06": {"electrons": -0.11, "holes": 0.272}, "dielectric-dependent hybrid": {"electrons": -0.16, "holes": 0.181}, "that hybrid with spin–orbit coupling": {"electrons": -0.16, "holes": 0.181}}, "calculated_alignment": "staggered (type II)", "layers": [{"material": "β-Al₀.₅In₀.₅GaO₃", "is_an_ordered_model_of_an_alloy": true, "strains_along_the_cell_vectors_in_the_plane_percent": [-0.56, -0.45], "principal_strains_in_the_plane_percent": [-0.56, -0.45], "strain_along_the_growth_percent": 0.71, "mean_bonds_A": {"In–O": 2.141, "Al–O": 1.97, "Ga–O in tetrahedra": 1.848}, "electronic_permittivity_r2scan": 3.63, "share_of_exact_exchange": 0.276, "orbitals_of_the_edges_r2scan": {"valence": {"O 2p": 0.985, "Ga 3d": 0.009}, "conduction": {"O 2s": 0.279, "O 2p": 0.085, "In 5s": 0.233, "In 5p": 0.011, "Al 3s": 0.075, "Ga 4s": 0.309, "Ga 4p": 0.006}}, "gap_eV": {"r²SCAN": 2.67, "HSE06": 3.742, "dielectric-dependent hybrid": 4.717, "that hybrid with spin–orbit coupling": 4.718}, "structure_before_relaxing_A": {"symbols": ["O", "O", "O", "O", "O", "O", "O", "O", "O", "O", "O", "O", "In", "Al", "In", "Al", "Ga", "Ga", "Ga", "Ga"], "cell": [[12.436, 0.0, 0.0], [0.0, 3.086, 0.0], [-1.313498, 0.0, 5.736415]], "positions": [[1.907455, 0.0, 0.631006], [8.125455, 1.543, 0.631006], [5.830687, 0.0, 1.474259], [12.048687, 1.543, 1.474259], [9.710573, 0.0, 2.506813], [3.492573, 1.543, 2.506813], [1.411928, 0.0, 3.229602], [7.629928, 1.543, 3.229602], [5.291815, 0.0, 4.262156], [-0.926185, 1.543, 4.262156], [9.215046, 0.0, 5.105409], [2.997046, 1.543, 5.105409], [7.795322, 0.0, 1.801234], [1.577322, 1.543, 1.801234], [3.32718, 0.0, 3.935181], [9.54518, 1.543, 3.935181], [11.047493, 0.0, 1.175965], [4.829493, 1.543, 1.175965], [0.075009, 0.0, 4.56045], [6.293009, 1.543, 4.56045]]}, "structure_after_relaxing_A": {"symbols": ["O", "O", "O", "O", "O", "O", "O", "O", "O", "O", "O", "O", "In", "Al", "In", "Al", "Ga", "Ga", "Ga", "Ga"], "cell": [[12.436, 0.0, 0.0], [0.0, 3.086, 0.0], [-1.315192, 0.0, 5.759627]], "positions": [[1.741769, -0.0, 0.619859], [8.239502, 1.543, 0.57765], [5.700992, -0.0, 1.473347], [12.060728, 1.543, 1.457126], [9.869025, 0.0, 2.643057], [3.316461, 1.543, 2.323767], [1.251783, -0.0, 3.11657], [7.804347, 1.543, 3.435859], [5.419816, 0.0, 4.28628], [-0.93992, 1.543, 4.3025], [9.379039, 0.0, 5.139767], [2.881306, 1.543, 5.181977], [7.817051, -0.0, 1.905754], [1.442087, 1.543, 1.722815], [3.303758, 0.0, 3.853873], [9.678722, 1.543, 4.036811], [11.088129, 0.0, 1.198395], [4.738002, 1.543, 1.139631], [0.03268, -0.0, 4.561232], [6.382806, 1.543, 4.619995]]}}, {"material": "β-In₀.₂₅Ga₁.₇₅O₃", "is_an_ordered_model_of_an_alloy": true, "strains_along_the_cell_vectors_in_the_plane_percent": [0.0, 0.0], "principal_strains_in_the_plane_percent": [-0.0, 0.0], "strain_along_the_growth_percent": 0.16, "mean_bonds_A": {"In–O": 2.142, "Ga–O": 2.012, "Ga–O in tetrahedra": 1.848}, "electronic_permittivity_r2scan": 3.82, "share_of_exact_exchange": 0.262, "orbitals_of_the_edges_r2scan": {"valence": {"O 2p": 0.982, "Ga 4p": 0.007, "Ga 3d": 0.006}, "conduction": {"O 2s": 0.308, "O 2p": 0.014, "In 5s": 0.106, "Ga 4s": 0.56, "Ga 4p": 0.011}}, "gap_eV": {"r²SCAN": 2.775, "HSE06": 3.904, "dielectric-dependent hybrid": 4.738, "that hybrid with spin–orbit coupling": 4.739}, "structure_before_relaxing_A": {"symbols": ["O", "O", "O", "O", "O", "O", "O", "O", "O", "O", "O", "O", "In", "Ga", "Ga", "Ga", "Ga", "Ga", "Ga", "Ga"], "cell": [[12.436, 0.0, 0.0], [0.0, 3.086, 0.0], [-1.350711, 0.0, 5.703236]], "positions": [[1.903362, 0.0, 0.627356], [8.121362, 1.543, 0.627356], [5.821123, 0.0, 1.465732], [12.039123, 1.543, 1.465732], [9.694311, 0.0, 2.492314], [3.476311, 1.543, 2.492314], [1.390978, 0.0, 3.210922], [7.608978, 1.543, 3.210922], [5.264166, 0.0, 4.237504], [-0.953834, 1.543, 4.237504], [9.181928, 0.0, 5.07588], [2.963928, 1.543, 5.07588], [7.783637, 0.0, 1.790816], [1.565637, 1.543, 1.790816], [3.301653, 0.0, 3.91242], [9.519653, 1.543, 3.91242], [11.039864, 0.0, 1.169163], [4.821864, 1.543, 1.169163], [0.045425, 0.0, 4.534073], [6.263425, 1.543, 4.534073]]}, "structure_after_relaxing_A": {"symbols": ["O", "O", "O", "O", "O", "O", "O", "O", "O", "O", "O", "O", "In", "Ga", "Ga", "Ga", "Ga", "Ga", "Ga", "Ga"], "cell": [[12.436, 0.0, 0.0], [0.0, 3.086, 0.0], [-1.35245, 0.0, 5.712294]], "positions": [[1.896034, 0.0, 0.640287], [8.156104, 1.543, 0.475237], [5.652708, 0.0, 1.379958], [12.076801, 1.543, 1.493839], [9.810449, 0.0, 2.583323], [3.416493, 1.543, 2.471235], [1.381784, 0.0, 3.21877], [7.651691, 1.543, 3.340353], [5.212701, 0.0, 4.175738], [-0.896458, 1.543, 4.297273], [9.311364, 0.0, 5.150811], [2.941379, 1.543, 5.020524], [7.748036, 0.0, 1.809482], [1.537883, 1.543, 1.804517], [3.275783, 0.0, 3.871332], [9.61594, 1.543, 4.005227], [11.103039, 0.0, 1.229887], [4.683987, 1.543, 1.100602], [0.075279, 0.0, 4.566575], [6.184502, 1.543, 4.487974]]}}], "superlattice": {"thicknesses_A": {"β-Al₀.₅In₀.₅GaO₃": 14.4, "β-In₀.₂₅Ga₁.₇₅O₃": 14.3}, "atoms_held": [1, 4, 7, 10, 13, 16, 19, 21, 23, 25, 26, 28, 31, 34, 37, 39, 41, 44, 46, 48, 51, 53, 54, 56, 58, 60, 63, 66, 69, 72, 75, 78, 80, 82, 85, 88, 91, 93, 95, 98], "structure_before_relaxing_A": {"symbols": ["O", "O", "O", "O", "O", "O", "O", "O", "O", "O", "O", "O", "O", "O", "O", "O", "O", "O", "O", "O", "O", "O", "O", "O", "O", "O", "O", "O", "O", "O", "In", "In", "In", "Al", "Al", "Al", "In", "In", "Al", "Al", "Ga", "Ga", "Ga", "Ga", "Ga", "Ga", "Ga", "Ga", "Ga", "Ga", "O", "O", "O", "O", "O", "O", "O", "O", "O", "O", "O", "O", "O", "O", "O", "O", "O", "O", "O", "O", "O", "O", "O", "O", "O", "O", "O", "O", "O", "O", "In", "In", "Ga", "Ga", "Ga", "Ga", "Ga", "Ga", "Ga", "Ga", "Ga", "Ga", "Ga", "Ga", "Ga", "Ga", "Ga", "Ga", "Ga", "Ga"], "cell": [[12.436, 0.0, 0.0], [0.0, 3.086, 0.0], [5.766895, 0.0, 28.679802]], "positions": [[1.741769, 0.0, 0.619859], [12.862577, 0.0, 6.379486], [11.547385, 0.0, 12.139113], [8.239502, 1.543, 0.57765], [6.92431, 1.543, 6.337277], [5.609118, 1.543, 12.096904], [5.700992, 0.0, 1.473347], [4.3858, 0.0, 7.232974], [3.070608, 0.0, 12.992601], [12.060728, 1.543, 1.457126], [10.745536, 1.543, 7.216753], [9.430344, 1.543, 12.97638], [9.869025, 0.0, 2.643057], [8.553833, 0.0, 8.402684], [7.238641, 0.0, 14.162311], [3.316461, 1.543, 2.323767], [2.001269, 1.543, 8.083394], [13.122077, 1.543, 13.843021], [1.251783, 0.0, 3.11657], [12.372591, 0.0, 8.876197], [7.804347, 1.543, 3.435859], [6.489155, 1.543, 9.195486], [5.419816, 0.0, 4.28628], [4.104624, 0.0, 10.045907], [11.49608, 1.543, 4.3025], [10.180888, 1.543, 10.062127], [9.379039, 0.0, 5.139767], [8.063847, 0.0, 10.899394], [2.881306, 1.543, 5.181977], [14.002114, 1.543, 10.941604], [7.817051, 0.0, 1.905754], [6.501859, 0.0, 7.665381], [5.186667, 0.0, 13.425008], [1.442087, 1.543, 1.722815], [12.562895, 1.543, 7.482442], [11.247703, 1.543, 13.242069], [3.303758, 0.0, 3.853873], [1.988566, 0.0, 9.6135], [9.678722, 1.543, 4.036811], [8.36353, 1.543, 9.796438], [11.088129, 0.0, 1.198395], [9.772937, 0.0, 6.958022], [8.457745, 0.0, 12.717649], [4.738002, 1.543, 1.139631], [3.42281, 1.543, 6.899258], [14.543618, 1.543, 12.658885], [12.46868, 0.0, 4.561232], [11.153488, 0.0, 10.320859], [6.382806, 1.543, 4.619995], [5.067614, 1.543, 10.379622], [10.367829, 0.0, 17.895501], [9.015379, 0.0, 23.607795], [4.191899, 1.543, 17.730451], [15.275449, 1.543, 23.442745], [14.124503, 0.0, 18.635172], [12.772053, 0.0, 24.347466], [8.112596, 1.543, 18.749053], [6.760146, 1.543, 24.461347], [5.846244, 0.0, 19.838537], [16.929794, 0.0, 25.550831], [11.888288, 1.543, 19.726449], [10.535838, 1.543, 25.438743], [11.206029, 0.0, 14.76169], [9.853579, 0.0, 20.473984], [8.501129, 0.0, 26.186278], [5.039936, 1.543, 14.883273], [16.123486, 1.543, 20.595567], [14.771036, 1.543, 26.307861], [15.036946, 0.0, 15.718658], [13.684496, 0.0, 21.430952], [12.332046, 0.0, 27.143246], [8.927787, 1.543, 15.840193], [7.575337, 1.543, 21.552487], [6.222887, 1.543, 27.264781], [6.699609, 0.0, 16.693731], [5.347159, 0.0, 22.406025], [16.430709, 0.0, 28.118319], [12.765624, 1.543, 16.563444], [11.413174, 1.543, 22.275738], [10.060724, 1.543, 27.988032], [16.219831, 0.0, 19.064696], [14.867381, 0.0, 24.77699], [10.009678, 1.543, 19.059731], [8.657228, 1.543, 24.772025], [13.100028, 0.0, 15.414252], [11.747578, 0.0, 21.126546], [10.395128, 0.0, 26.83884], [7.004185, 1.543, 15.548147], [5.651735, 1.543, 21.260441], [16.735285, 1.543, 26.972735], [7.138834, 0.0, 18.485101], [5.786384, 0.0, 24.197395], [13.155782, 1.543, 18.355816], [11.803332, 1.543, 24.06811], [9.899524, 0.0, 16.109495], [8.547074, 0.0, 21.821789], [7.194624, 0.0, 27.534083], [3.572747, 1.543, 16.030894], [14.656297, 1.543, 21.743188], [13.303847, 1.543, 27.455482]]}, "structure_after_relaxing_A": {"symbols": ["O", "O", "O", "O", "O", "O", "O", "O", "O", "O", "O", "O", "O", "O", "O", "O", "O", "O", "O", "O", "O", "O", "O", "O", "O", "O", "O", "O", "O", "O", "In", "In", "In", "Al", "Al", "Al", "In", "In", "Al", "Al", "Ga", "Ga", "Ga", "Ga", "Ga", "Ga", "Ga", "Ga", "Ga", "Ga", "O", "O", "O", "O", "O", "O", "O", "O", "O", "O", "O", "O", "O", "O", "O", "O", "O", "O", "O", "O", "O", "O", "O", "O", "O", "O", "O", "O", "O", "O", "In", "In", "Ga", "Ga", "Ga", "Ga", "Ga", "Ga", "Ga", "Ga", "Ga", "Ga", "Ga", "Ga", "Ga", "Ga", "Ga", "Ga", "Ga", "Ga"], "cell": [[12.436, 0.0, 0.0], [0.0, 3.086, 0.0], [5.766895, 0.0, 28.679802]], "positions": [[1.788935, 0.0, 0.663], [12.862577, 0.0, 6.379486], [11.57443, 0.0, 12.16346], [8.126091, 1.543, 0.514861], [6.92431, 1.543, 6.337277], [5.62617, 1.543, 12.0852], [5.660008, -0.0, 1.461875], [4.3858, 0.0, 7.232974], [3.037871, -0.0, 12.926345], [12.091233, 1.543, 1.470102], [10.745536, 1.543, 7.216753], [9.465733, 1.543, 13.023314], [9.847995, -0.0, 2.633981], [8.553833, 0.0, 8.402684], [7.212912, -0.0, 14.124574], [3.331441, 1.543, 2.315009], [2.001269, 1.543, 8.083394], [13.130008, 1.543, 13.958026], [1.26467, 0.0, 3.131825], [12.372591, 0.0, 8.876197], [7.796562, 1.543, 3.417152], [6.489155, 1.543, 9.195486], [5.425953, 0.0, 4.291983], [4.104624, 0.0, 10.045907], [11.490377, 1.543, 4.285201], [10.180888, 1.543, 10.062127], [9.379039, 0.0, 5.139767], [8.083598, 0.0, 10.907229], [2.881306, 1.543, 5.181977], [13.964862, 1.543, 10.943526], [7.790434, -0.0, 1.866913], [6.501859, 0.0, 7.665381], [5.135189, -0.0, 13.39426], [1.470279, 1.543, 1.763374], [12.562895, 1.543, 7.482442], [11.304142, 1.543, 13.283036], [3.328336, 0.0, 3.852924], [1.988566, 0.0, 9.6135], [9.660619, 1.543, 4.036881], [8.36353, 1.543, 9.796438], [11.11193, 0.0, 1.252346], [9.772937, 0.0, 6.958022], [8.487154, 0.0, 12.719351], [4.721436, 1.543, 1.071629], [3.42281, 1.543, 6.899258], [14.483797, 1.543, 12.684908], [12.46868, 0.0, 4.561232], [11.163966, 0.0, 10.335838], [6.382806, 1.543, 4.619995], [5.062787, 1.543, 10.379618], [10.368365, -0.0, 17.887776], [9.015379, 0.0, 23.607795], [4.152281, 1.543, 17.719403], [15.275449, 1.543, 23.442745], [14.124503, 0.0, 18.635172], [12.769041, 0.0, 24.360215], [8.112596, 1.543, 18.749053], [6.760876, 1.543, 24.457016], [5.846244, 0.0, 19.838537], [16.9246, -0.0, 25.551003], [11.888288, 1.543, 19.726449], [10.534926, 1.543, 25.437761], [11.161819, -0.0, 14.684905], [9.853579, 0.0, 20.473984], [8.500422, 0.0, 26.196479], [5.014912, 1.543, 14.905029], [16.123486, 1.543, 20.595567], [14.765919, 1.543, 26.3204], [14.980412, -0.0, 15.686968], [13.684496, 0.0, 21.430952], [12.332647, 0.0, 27.169673], [8.933455, 1.543, 15.848309], [7.575337, 1.543, 21.552487], [6.214334, 1.543, 27.240445], [6.701285, -0.0, 16.689369], [5.347159, 0.0, 22.406025], [16.419515, 0.0, 28.134179], [12.725989, 1.543, 16.545651], [11.413174, 1.543, 22.275738], [10.079089, 1.543, 27.979763], [16.219831, 0.0, 19.064696], [14.869858, 0.0, 24.781096], [10.009678, 1.543, 19.059731], [8.650907, 1.543, 24.772067], [13.027498, -0.0, 15.37704], [11.747578, 0.0, 21.126546], [10.399096, -0.0, 26.820896], [7.022458, 1.543, 15.540349], [5.651735, 1.543, 21.260441], [16.728865, 1.543, 26.986275], [7.141765, -0.0, 18.478557], [5.786384, 0.0, 24.197395], [13.149567, 1.543, 18.340432], [11.803332, 1.543, 24.06811], [9.907172, -0.0, 16.089145], [8.547074, 0.0, 21.821789], [7.17705, -0.0, 27.541132], [3.522503, 1.543, 16.023839], [14.656297, 1.543, 21.743188], [13.309454, 1.543, 27.477747]]}}, "run_times": ["r²SCAN relaxation of a strained layer in the DFT code, 2 runs (20 atoms): 26 to 28 s each on 16 vCPUs (AMD EPYC).", "r²SCAN bands and permittivity of a strained layer in the DFT code, 2 runs (20 atoms): 74 to 82 s each on 16 vCPUs (AMD EPYC).", "r²SCAN, HSE06, dielectric-dependent hybrid and spin–orbit levels of a strained layer in the DFT code, 2 runs (20 atoms): 140 to 143 s each on 16 vCPUs (AMD EPYC, Intel Xeon).", "r²SCAN relaxation of the superlattice (100 atoms): 77 s on 16 vCPUs (AMD EPYC)."]}